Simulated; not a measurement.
{"formula": "NiGaCr4S8", "space_group": "F-43m", "property": "surface energy and band edges", "of": {"face": "(1 1 0)", "termination": "S (out of CrS2), with CrS (out of CrS2) at 0.24 Å, NiGaCr2S4 at 1.91 Å and CrS2 at 3.56 Å beneath it as cut"}, "method": {"name": "r²SCAN on a slab, with HSE06 for the band edges that are marked so", "program": "dft", "known_error": "Magnets with a gap are untested, and on ten faces of other crystals ionisation energies were on average 0.8 eV too low in r²SCAN and 0.4 eV off in HSE06, and up to 1.7 and 1.1 too low."}, "notes": ["The slab was started in the crystal's magnetic order, and no other was tried at the face.", "The band edges are the crystal's own, and leave out the face's states in the gap.", "The moments are sizes, for each element's outermost atoms, however deep those lie. Each is within a sphere whose radius is about 0.4 of its atom's shortest bond, so a change in that bond at the face changes the value by that alone.", "The cut isn't flat, but goes round some atoms.", "The cut breaks 11.7 Cr–S (2.46 Å) and 2.9 Ni–S (2.23 Å) bonds per nm², for the two new faces together.", "The slab's atoms weren't shaken in DFT, so any distortion that orders the orbitals at the face may have been missed. In our tests with a U on six faces whose ions have a choice of orbitals, shaking lowered two surface energies, by 12 and 23%.", "The slab is bare and stoichiometric. A learned potential (PET-OMat) chose its cut and starting positions, from which r²SCAN relaxed it, with its middle held. A reconstruction may have been missed.", "The remaining notes are on the crystal's structure and ground state.", "r²SCAN's large moments can open a gap in a chalcogenide or pnictide of Fe, Co or Ni that is really a metal, as FeSe is, though a real gap may also be over twice as wide.", "r²SCAN can choose the wrong magnetic order, or give one to a crystal that really has none."], "caution": "The crystal's structure or ground state is in some doubt; see the notes after the results.", "values": {"surface_energy_J_per_m2": 0.93, "ionisation_energy_eV": 5.66, "electron_affinity_eV": 5.0, "ionisation_energy_hse06_eV": 6.02, "electron_affinity_hse06_eV": 4.6, "gap_at_face_eV": 0.5, "empty_surface_states_below_conduction_bottom_eV": 0.16, "tensile_surface_stress_averaged_over_directions_N_per_m": -0.1, "outer_atoms_move_out_from_slab_middle_A": {"S": 0.0}, "moment_within_spheres_of_topmost_atoms_μB": {"Cr": 2.66, "Ni": 0.8}, "their_moment_within_spheres_in_the_crystal_μB": {"Cr": 2.69, "Ni": 0.87}}, "structure": {"cell": {"a": 9.891}, "sites": [["Ni", "4a", 0, 0, 0], ["Ga", "4c", 0.25, 0.25, 0.25], ["Cr", "16e", 0.6306, 0.6306, 0.6306], ["S", "16e", 0.384, 0.384, 0.384], ["S", "16e", 0.87, 0.87, 0.87]], "relaxed_in": "r²SCAN", "starting_structure": "a guess, made by putting other elements into another crystal's structure, and relaxing or resizing it with learned potentials", "slab": {"atoms": 84, "thickness_A": 21.2, "surface_cell": {"a": 7.06, "b": 9.7, "gamma": 90.0}}}, "ground_state": {"method": "r²SCAN", "program": "dft", "energy_above_hull_meV_per_atom": 0, "magnetic_order": "antiferromagnetic"}, "notes_on_the_results": {"notes": ["The remaining notes are on the crystal's structure and ground state.", "In its magnetic order, a distortion strains the crystal by up to 2.0% and shifts atoms by up to 0.08 Å, which is averaged out in the structure that is given."]}, "run_times": {"this_property": ["The learned potential PET-OMat, first guess at the structure, which DFT may not use (28 atoms): 9 s on 4 vCPUs (Intel Xeon).", "The learned potential PET-OMat, screening and relaxations of candidate slabs, 7 runs: from 8 s (at most 96 atoms) to 4.8 min (at most 96 atoms, 5 faces) on 16 vCPUs, summing to 16 min.", "r²SCAN single point, 24 runs (spin-polarised): from 15 s (28 atoms, 4×4×4 k-mesh) to 20 min (168 atoms, 9 k-points, cell with vacuum) on 16 vCPUs, summing to 86 min.", "r²SCAN single point, 4 runs (spin-polarised, cell with vacuum): from 12 min to 34 min (both of those: 140 atoms, 30 k-points) on 32 vCPUs, summing to 1.7 h.", "r²SCAN relaxation in a fixed cell, 7 runs (spin-polarised, cell with vacuum): from 83 s (56 atoms, 24 k-points, 4 steps) to 9.6 min (84 atoms, 16 k-points, 5 steps) on 16 vCPUs, summing to 28 min.", "r²SCAN relaxation in a fixed cell (140 atoms, 16 k-points, spin-polarised, cell with vacuum, 9 steps): 11 min on 32 vCPUs (AMD EPYC).", "r²SCAN single point with band energies, 3 runs (spin-polarised): from 8 s (28 atoms, 48 k-points, bands at 1 k-point) to 8.5 min (84 atoms, 40 k-points, bands at 14 k-points, cell with vacuum) on 16 vCPUs, summing to 16 min.", "r²SCAN single point with band energies (28 atoms, 3×3×3 k-mesh, bands at 1 k-point, spin-polarised): 23 s on 4 vCPUs (Intel Xeon).", "r²SCAN single point with band energies (140 atoms, 30 k-points, bands at 14 k-points, spin-polarised, cell with vacuum): 17 min on 32 vCPUs (Intel Xeon).", "HSE06 single point with band energies (28 atoms, 3×3×3 k-mesh, bands at 5 k-points, spin-polarised): 61 s on 32 vCPUs (Intel Xeon).", "HSE06 single point, 2 runs (56 atoms, 6 k-points, spin-polarised, cell with vacuum): 5.9 to 13 min each on 16 vCPUs (AMD EPYC).", "HSE06 single point (84 atoms, 6 k-points, spin-polarised, cell with vacuum): 28 min on 32 vCPUs (Intel Xeon).", "Together these used 128 vCPU-hours.", "These runs were for 6 cuts of its faces together."]}}